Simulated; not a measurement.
{"property": "adsorption energy", "adsorbate": "MoF6", "adsorbate_name": "molybdenum hexafluoride", "adsorbate_formula": "F6Mo", "surface": "bare NiAl(110)", "series": ["Adsorption of compounds of Mo on bare NiAl(110), changing the ligands", "Adsorption of the compounds MF6 on bare NiAl(110), changing the central atom M", "Adsorption of MoF6 on bare silicides and aluminides, changing the compound"], "definition": "The energy of the slab with one adsorbate, less those of the relaxed clean slab and the free adsorbate, so that a negative one means binding. It has no zero-point, thermal or spin–orbit term.", "method": "Plane-wave PAW DFT, with a dipole correction and Gaussian smearing of 0.2 eV, extrapolated to none. r²SCAN+rVV10 relaxed the slabs at a cutoff of 570 eV with a shifted 2×2 mesh, and their energies are single points with a Γ-centred 3×3 mesh. rev-vdW-DF2 and vdW-DF2 each relaxed the lowest structure and its references again, with no search of its own (so a looser form may be lower in it) and with the slab scaled to its own lattice, at 510 eV (570 for vdW-DF2). The free adsorbate is in a box, at Γ with 0.01 eV of smearing. The DFT code's cutoffs are the middle of a smooth edge, and its single points have its search for lower electronic states. Its runs with the adsorbate are spin-polarised, with a free moment.", "slab": "The slab was cut from the bulk crystal, with 4 atomic layers. The lowest 2 are held at the bulk's places. Its cell has 32 Ni and 32 Al, and one adsorbate on one side, which is 1.08 per nm².", "search": "The learned potential PET-MAD with D3 and another learned potential proposed poses from 240 starts and 48 further moves. DFT took a few steps in 13 trials, and went on to relax 3. The search was for the whole molecule, and didn't look for its reactions, whose products may lie much lower. Starts were put in contact, so a barrier may lie between the gas and a structure here.", "known_errors": "Against 16 measured energies of NH₃ and small organic molecules on Cu, Ag, Au and Pt, r²SCAN+rVV10 failed our check. It missed them by 0.22 eV on average (31% of their mean), always binding too strongly, and changes between like cases by 0.22 eV (42%). The other methods' errors in the energies were 11% in rev-vdW-DF2, 34% in vdW-DF2 and 55% in RPBE (4 cases). None of those adsorbates had F or Mo. Against the RPA on its own structures, on Cu, Ru, Mo and TiN, r²SCAN+rVV10 bound molecules more strongly by 0.42 eV on average (44%, in 38 cases), and atoms and radicals by 0.45 eV (12%, in 17). rev-vdW-DF2 did so by 21% and 13%. In 70 random cases, two searches that were at least as thorough as this one differed by over 0.05 eV in five (by up to 1.2 eV, or about 50%), and in a sixth only one of them found a minimum with the molecule whole. So a lower structure is missed in a few per cent or more. In 25 cases, 1.3 to 2 times the area moved the energy by 0.02 eV on average (1%), and 0.19 at most. On ten metallic faces two more held layers moved CO's and O's energies by 0.06 eV on average (2%), and by 0.13 at most.", "doubts": ["Some of these results are doubtful; see the notes after them."], "adsorption_energy_eV": {"r²SCAN+rVV10": -3.23, "rev-vdW-DF2": -2.63, "vdW-DF2": null}, "why_null": {"vdW-DF2": "It didn't keep this form in that functional. It is split into F4Mo (bonded to the surface's Al and Ni) and 2 × F (bonded to the surface's Al). Within the adsorbate 2 Mo–F bonds opened."}, "agreement": "The 2 functionals agree on the sign. They span 0.60 eV, or 19% of r²SCAN+rVV10's value.", "in_r²SCAN+rVV10": {"geometry": {"about": "A bond here is a distance within 0.4 Å of the sum of two covalent radii, or 0.3 Å with H.", "binding": "Its Mo is bonded to 1 Ni of the surface; 4 of its F are each bonded to 1 Al of the surface.", "bonds_to_the_surface": {"adsorbate Mo (which had bonds to 6 F) to surface Ni": {"ang": [2.46], "bond_index_ICOBI": [0.46]}, "adsorbate F (which had bonds to 1 Mo) to surface Al": {"ang": [1.78, 1.78, 1.82, 1.82], "bond_index_ICOBI": [0.41, 0.41, 0.36, 0.36]}}, "height_of_its_lowest_F_over_the_outermost_Al_and_Ni_ang": 1.87, "its_most_changed_bonds_free_and_adsorbed_ang": {"Mo–F": [[1.829, 2.213], [1.829, 2.212], [1.829, 2.085], [1.829, 2.082]]}, "largest_move_in_the_slab_but_for_H_ang": {"Ni": 0.24}, "shortest_distance_to_its_periodic_images_ang": 5.82}, "parts_of_the_energy_eV": {"straining_the_slab": 0.55, "straining_the_adsorbate": 6.02, "between_its_periodic_images_without_the_slab": 0.0, "joining_the_two_in_those_shapes": -9.8}, "rVV10's_term_within_the_whole_eV": -0.45, "bader_charges_e": {"net_on_the_adsorbate's_atoms": -2.19, "at_its_closest_bonds_before_and_after": {"adsorbate Mo (which had bonds to 6 F)": [3.25, 2.28], "surface Ni": [-1.81, -1.91], "adsorbate F (which had bonds to 1 Mo)": [-0.54, -0.84], "surface Al": [1.51, 1.9]}}, "dipole_of_the_free_adsorbate_debye": 0.0, "work_function_clean_and_covered_eV": [4.87, 5.88], "d_band_centre_of_the_clean_site_from_the_fermi_level_eV": {"Ni": -1.65}, "moments_muB": {"free_adsorbate": 0.0, "clean_slab": 0.0, "slab_with_the_adsorbate": 1.52, "of_which_on_the_adsorbate_by_hirshfeld": 1.22, "largest_on_an_atom_of_the_slab": {"Ni": 0.16}}, "other_relaxed_structures": [{"binding": "It is split into F5Mo (bonded to the surface's Al and Ni) and F (bonded to the surface's Al). Within the adsorbate 1 Mo–F bond opened.", "spin": "Unlike the main structure, this one was calculated without spin, and wasn't tested for a magnetic state.", "energy_from_the_same_zero_eV": -3.23}], "structure": {"about": "In Å, from the slab's nearest atom, with z along the outward normal.", "cell_ang": [[11.43, 0.0, 0.0], [-5.715, 8.082, 0.0], [0.0, 0.0, 27.0]], "adsorbate": ["Mo 1.93 -1.97 2.01", "F 0.96 -1.97 3.61", "F 2.59 -3.93 1.83", "F 2.59 0.00 1.82", "F 0.20 -0.63 1.65", "F 3.67 -1.97 2.63", "F 0.21 -3.31 1.65"], "nearest_atoms_of_the_slab": ["Al 0.00 0.00 0.00", "Al 0.00 -3.94 0.00", "Al 2.92 0.13 0.04", "Al 2.92 -4.07 0.04", "Ni 1.66 -1.97 -0.44", "Ni -1.61 -1.98 -0.41", "Ni 4.32 -1.97 -0.35", "Ni 1.40 2.06 -0.39", "Ni 1.40 -6.00 -0.38", "Ni 4.35 2.10 -0.37", "Ni 4.34 -6.05 -0.37", "Al -2.89 0.08 -0.13", "Al -2.89 -4.03 -0.14", "Al 5.73 -4.00 -0.12", "Al 5.74 0.06 -0.13"]}}, "as_the_other_functionals_relaxed_it": {"rev-vdW-DF2": {"lattice_longer_by_percent": 0.8, "bond_from_its_Mo_to_Ni_ang": 2.44}}, "orbital_levels_from_the_vacuum_eV": {"about": "An empty level within 1.2 eV of the vacuum is left out.", "r²SCAN+rVV10": {"free_adsorbate": {"highest_filled": -11.13, "lowest_empty": -6.26}}}, "notes_on_the_results": {"doubts": ["It counts as whole, but has 2 Mo–F bonds stretched by over 18%, and so has gone part of the way to a reaction."]}, "runs_below": "They are those on the slab with its adsorbate, and any that ran out of memory. The references' had like inputs, and are left out with their warnings. The first steps were stopped after six on purpose, which the DFT code can call a failure.", "run_times": ["relaxations with a learned potential, and not DFT (71 atoms): 24 s on one shared H100.", "search for poses with the learned potential PET-MAD-S 1.6.0 and D3 (71 atoms): 681 s on 16 vCPUs (AMD EPYC).", "r²SCAN+rVV10 first steps from several poses in the DFT code, 4 runs (71 atoms): 209 to 453 s each on 8 vCPUs (AMD EPYC, Intel Xeon).", "r²SCAN+rVV10 relaxation, 4 runs (71 atoms): 134 to 239 s each on 8 vCPUs (AMD EPYC, Intel Xeon).", "r²SCAN+rVV10 single point, 2 runs (71 atoms): 502 to 1,218 s each on 16 vCPUs (AMD EPYC, Intel Xeon).", "r²SCAN+rVV10 single point (71 atoms): 562 s on 8 vCPUs (Intel Xeon).", "rev-vdW-DF2 relaxation (71 atoms): 125 s on 8 vCPUs (AMD EPYC).", "rev-vdW-DF2 single point (71 atoms): 203 s on 16 vCPUs (AMD EPYC).", "vdW-DF2 relaxation (71 atoms): 577 s on 8 vCPUs (AMD EPYC).", "vdW-DF2 single point (71 atoms): 182 s on 16 vCPUs (AMD EPYC)."]}